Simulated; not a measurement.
{"title": "K dissolved in θ-TaN", "series": ["Guests in θ-TaN, on the Ta site", "K in conducting nitrides, on a metal's site"], "method": "Plane-wave PAW DFT in our DFT code, in a neutral periodic cell of the ideal crystal, of fixed size, at 0 K, with no zero-point energy or spin–orbit coupling. The learned potential PET-OMat-S 1.0 proposed starting structures, and gives none of the values. r²SCAN relaxed them with quicker settings: a 2×2×2 k-mesh, a smearing of 0.2 eV, coarser grids, larger cores for a host's late metals, and plane waves that fade out around 390 eV. r²SCAN's energies are single points at those structures, on a 6×6×6 mesh (interpolated from a coarser one) with that cutoff at 510 eV and a search for lower electronic and magnetic states, and are extrapolated from a smearing of 0.1 eV to none. PBEsol, RPBE and optB86b-vdW gave single points on the coarse mesh, with spin only where r²SCAN has moments and with those structures stretched to each one's own lattice, and take r²SCAN's correction for the mesh. Tantalum has 13 valence electrons.", "definitions": "A solution energy is that of putting one guest atom in the crystal, and is positive where that costs energy. The guest comes from body-centred cubic K. A removed host atom goes to a reservoir at either of two limits. Each is where the host meets that pure element (body-centred cubic Ta; N₂ gas) or, if that comes first, where the other element's vacancies cost nothing. Each method has its own limits, which are named as in r²SCAN. These are outer bounds, which ignore antisites, the host's other compounds and any that the guest would form. A relaxation volume is by how much the defect would swell the crystal at a fixed shape (which the bulk modulus also assumes), from the cell's pressure. The strain energy is roughly what that swelling would take off the solution energy, and hasn't been taken off. A route's highest saddle includes the making of any vacancy, and so is its activation energy in equilibrium, along its easiest direction. Routes and sites that aren't listed aren't compared, and may be lower.", "known_errors": "These solution energies haven't been checked against measurements. In compounds, activation energies were on average 51% off the measured ones, and 9 of 10 were too high. That misses our mark for the values. In tests, a final mesh 1.6 times as dense moved 9 solution energies by 0.03 eV on average (0.9% of their size, and 0.06 eV at most). Cells of twice the size moved 15 solution energies by 0.05 eV on average (1.4% of their size, and 0.19 eV at most). VASP in our DFT code's place moved 9 solution energies by 0.01 eV on average (0.3% of their size, and 0.03 eV at most).", "doubts": ["Some of these results are doubtful; see the notes after them."], "host": {"name": "θ-TaN", "structure": "WC type", "space_group": "P-6m2 (187)", "r²SCAN lattice constants, Å": [2.936, 2.936, 2.885], "r²SCAN bulk modulus, GPa": 357, "supercell": "128 sites, at least 11.54 Å from their images", "formation energy, eV per atom": {"r²SCAN": -1.33, "PBEsol": -1.33, "RPBE": -0.94, "optB86b-vdW": -1.33}, "r²SCAN mean Bader charges, e": {"Ta": 1.66, "N": -1.66}, "r²SCAN chemical potentials, in eV from the pure elements'": {"Ta-rich": {"Ta": 0.0, "N": -2.65}, "N-rich": {"Ta": -2.65, "N": 0.0}}}, "sites": {"on the Ta site": {"solution energy, eV": {"against pure Ta": {"r²SCAN": 7.05, "PBEsol": 7.0, "RPBE": 6.96, "optB86b-vdW": 6.81}, "Ta-rich": {"r²SCAN": 7.05, "PBEsol": 7.0, "RPBE": 6.96, "optB86b-vdW": 6.81}, "N-rich": {"r²SCAN": 4.4, "PBEsol": 4.33, "RPBE": 5.07, "optB86b-vdW": 4.14}}, "agreement": "r²SCAN, PBEsol, RPBE and optB86b-vdW put its value against pure Ta from 6.81 to 7.05 eV, a spread of 3% of r²SCAN's value.", "in r²SCAN": {"guest's nearest atoms' distances, Å": {"N": [2.39, 2.39, 2.39, 2.39, 2.39, 2.39], "Ta": [2.87, 2.87, 2.96, 2.96, 2.96, 2.96, 2.96, 2.97]}, "guest's Bader charge, e": 0.55, "guest's Bader volume, Å³": 11.4, "guest's moment, μB": 0.06, "relaxation volume, Å³": 6.4, "those distances in the perfect crystal, Å": {"N": [2.23, 2.23, 2.23, 2.23, 2.23, 2.23], "Ta": [2.88, 2.88]}, "guest's distance from the site, Å": 0.0, "largest move of a host atom, Å": 0.16, "strain energy of the fixed cell, eV": 0.03, "atoms around the guest (x y z from it, Å)": "N -1.58 -0.91 -1.54; N -1.58 -0.91 1.54; N 1.58 -0.91 -1.54; N 1.58 -0.91 1.54; N 0.00 1.82 -1.54; N 0.00 1.82 1.54; Ta 0.00 0.00 -2.87; Ta 0.00 0.00 2.87; Ta -2.96 -0.03 0.00; Ta -1.51 -2.55 0.00; Ta 1.51 -2.55 0.00; Ta 2.96 -0.03 0.00; Ta -1.45 2.58 0.00; Ta 1.45 2.58 0.00"}}}, "compared": {"Ta-rich": {"each route's highest saddle over the guest on its lowest site, eV": {"by Ta vacancies": {"r²SCAN": 6.57, "PBEsol": 6.44, "RPBE": 5.75, "optB86b-vdW": 6.4}}}, "N-rich": {"each route's highest saddle over the guest on its lowest site, or in a pair with a vacancy where that lies lower, eV": {"by Ta vacancies": {"r²SCAN": 3.96, "PBEsol": 3.77, "RPBE": 3.86, "optB86b-vdW": 3.76}}, "such a pair's depth under the lowest site, with its vacancy paid for and with no clusters, eV": {"on Ta sites": {"r²SCAN": 0.05, "PBEsol": -0.01, "RPBE": -0.08, "optB86b-vdW": 0.03}}}}, "notes_on_the_results": {"doubts": ["The final run for the guest on the Ta site fell 0.30 eV into another electronic or magnetic state, and the atoms weren't relaxed again.", "The route by Ta vacancies has doubts, which its own record lists."]}, "run_times": ["r²SCAN relaxation of the perfect supercell, in our DFT code (128 atoms): 56 s on 16 vCPUs (AMD EPYC).", "r²SCAN single points at the full cutoff, on the fine mesh with a search for lower electronic states, and on the coarse mesh, in our DFT code (128 atoms): 532 s on 16 vCPUs (AMD EPYC).", "single points in PBEsol, RPBE, optB86b-vdW, in our DFT code (128 atoms): 117 s on 8 vCPUs (AMD EPYC).", "relaxations of a reference crystal or molecule in each functional, in our DFT code, 8 runs (1 to 2 atoms): 5 to 23 s each on 8 vCPUs (AMD EPYC).", "a search for single sites' forms with the learned potential PET-OMat-S 1.0, which only proposes structures (128 atoms): 76 s on 4 vCPUs (AMD EPYC).", "r²SCAN relaxations of one site, in our DFT code (128 atoms): 118 s on 8 vCPUs (AMD EPYC 9755).", "r²SCAN single points at the full cutoff, on the fine mesh with a search for lower electronic states, and on the coarse mesh, in our DFT code (128 atoms): 66 s on one H100.", "single points in PBEsol, RPBE, optB86b-vdW, in our DFT code (128 atoms): 46 s on one H100."]}